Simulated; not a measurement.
{"formula": "TaI2Br2", "space_group": "Immm", "property": "effective masses", "method": {"name": "r²SCAN+rVV10 without spin–orbit coupling or phonons, as the bare bands' conductivity masses, averaged over each edge's carriers at 300 K", "program": "The DFT code and BoltzTraP2 26.3.1", "known_error": "We have no test on bands as narrow as its holes', whose masses depend strongly on the functional, and whose real carriers often hop as small polarons, while in our tests the electrons' masses of 12 semiconductors were 8% off HSE06's."}, "notes": ["A carrier's mass is the harmonic mean over directions.", "The distance to the next band is the least at one k-point, among the states within 0.1 eV of the edge.", "Spin–orbit coupling on its heavy atoms can change the masses markedly.", "Coordinates of k are in the reciprocal axes of the conventional cell.", "The remaining notes are on the crystal's structure and ground state.", "The gap of a halide in r²SCAN+rVV10 is typically 25 to 35% too narrow, by our tests."], "values": {"electron_mass_mₑ": 1.9, "electron_masses_by_direction_mₑ": {"along c": 1.2, "along a": 2.2, "along b": 3.1}, "electron_density_of_states_mass_mₑ": 2.5, "effective_density_of_conduction_states_at_300_K_per_cm3": 9.7e+19, "conduction_bottom_at": "Γ", "distance_to_the_next_conduction_band_eV": 0.32, "hole_mass_mₑ": 7.8, "hole_masses_by_direction_mₑ": {"along a": 3.4, "along c": 16, "along b": 42}, "hole_density_of_states_mass_mₑ": 15, "effective_density_of_valence_states_at_300_K_per_cm3": 1.5e+21, "valence_top_at": "zone-boundary point k = (0, 0.5, 0.5)", "distance_to_the_next_valence_band_eV": 0.4}, "structure": {"cell": {"a": 7.551, "b": 8.547, "c": 10.094}, "sites": [["Ta", "4e", 0.209, 0, 0], ["I", "4i", 0, 0, 0.2232], ["I", "4j", 0.5, 0, 0.1891], ["Br", "8n", 0.2371, 0.2879, 0]], "relaxed_in": "r²SCAN+rVV10", "starting_structure": "a calculated one, made by putting other elements into a structure from the Materials Project or the Crystallography Open Database and relaxing it with the learned potential PET-OMat"}, "ground_state": {"method": "r²SCAN+rVV10", "program": "dft", "energy_above_hull_meV_per_atom": 0, "magnetic_order": "none"}, "run_times": {"this_property": ["r²SCAN+rVV10 single point with band energies, 2 runs (10 atoms, 3×3×3 k-mesh): 9 s (bands at 2 k-points) and 22 s (bands at 38 k-points) on 4 vCPUs (Intel Xeon).", "r²SCAN+rVV10 single point with band energies, 4 runs (10 atoms, 3×3×3 k-mesh): from 9 s (bands at 223 k-points) to 19 s (bands at 320 k-points) on 16 vCPUs, summing to 51 s.", "BoltzTraP2, band interpolation and Boltzmann transport (10 atoms, 5 bands, 356 irreducible k-points): 5 s on 4 vCPUs (AMD EPYC).", "Together these used 16 vCPU-minutes."]}}